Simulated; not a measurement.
{"formula": "CaAl2Ge2", "space_group": "P-3m1", "property": "Seebeck coefficient against doping and temperature", "of": {"carriers": "holes"}, "method": {"name": "Boltzmann equation at a constant relaxation time, on r²SCAN's bands with spin–orbit coupling", "program": "The DFT code and BoltzTraP2 26.3.1", "known_error": "In our tests on six undoped semimetals at 300 K, it had the wrong sign in four, and missed the measured coefficients by 9 to 177 μV/K. In later tests with the DFT code on ScAs and WSi₂, whose bands overlap by over 1 eV, it had the right signs, and missed their small coefficients by up to 7 μV/K. Our only test on a doped crystal whose bands overlap by over 0.1 eV in r²SCAN was Cu₃SbSe₄, which is really a semiconductor, and there it missed measured coefficients by up to 340 μV/K."}, "notes": ["BoltzTraP2 interpolated the bands from 459 k-points that symmetry leaves distinct, and misses further points near the edges by about 4 meV.", "Each mass is that of one parabolic band with as many holes and the same conductivity or Seebeck coefficient. Those are of the holes alone, and count the undoped crystal's own among them.", "The values without an axis are for grains of all orientations side by side.", "While one sign of carrier conducts, the coefficient depends on how the relaxation time changes with energy, and not on its length. The second set of values has scattering in proportion to the density of states, which in doped crystals missed measurements by more, nearly always falling short, and sometimes had the wrong sign. Among undoped semimetals it had the measured sign in CoSi, NbP, NbAs, TaAs and ScAs, but on r²SCAN's bands not in Fe₂VAl.", "Doping only moves the Fermi level in the static crystal's bands, which is crude at 10²¹ per cm³. Phonon drag and polarons are left out, and whether the crystal can be so doped or so heated isn't calculated."], "caution": "Some of these results are doubtful; see the notes after them.", "structure": {"cell": {"a": 4.17, "c": 7.148}, "sites": [["Ca", "1a", 0, 0, 0], ["Al", "2d", "1/3", "2/3", 0.3722], ["Ge", "2d", "1/3", "2/3", 0.7386]], "relaxed_in": "r²SCAN", "starting_structure": "a measured one from the Crystallography Open Database"}, "values": {"net_doping_per_cm3": [1e+18, 1e+19, 1e+20, 1e+21], "seebeck_coefficient_microvolt_per_K": {"300 K": [-50, -48, -17, 26], "600 K": [-64, -62, -28, 51], "900 K": [-68, -66, -37, 71]}, "seebeck_coefficient_with_scattering_by_density_of_states_microvolt_per_K": {"300 K": [-26, -23, 9, 8], "600 K": [-33, -31, -7, 16], "900 K": [-40, -39, -22, 22]}, "seebeck_coefficient_by_axis_microvolt_per_K": {"a": {"300 K": [-65, -64, -39, 28], "600 K": [-89, -87, -60, 54], "900 K": [-97, -96, -73, 73]}, "c": {"300 K": [33, 36, 54, 23], "600 K": [63, 66, 85, 46], "900 K": [75, 78, 95, 67]}}, "conductivity_over_relaxation_time_1e18_per_ohm_m_s": {"300 K": [17, 16, 14, 56], "600 K": [22, 21, 19, 54], "900 K": [29, 28, 26, 53]}, "conductivity_over_relaxation_time_by_axis_1e18_per_ohm_m_s": {"a": {"300 K": [21, 20, 16, 52], "600 K": [27, 27, 22, 51], "900 K": [36, 35, 31, 51]}, "c": {"300 K": [7.6, 7.8, 9.6, 62], "600 K": [11, 11, 13, 60], "900 K": [15, 15, 17, 58]}}, "undoped_seebeck_coefficient_microvolt_per_K": {"300 K": -50, "600 K": -65, "900 K": -68}, "undoped_seebeck_coefficient_with_scattering_by_density_of_states_microvolt_per_K": {"300 K": -26, "600 K": -33, "900 K": -40}, "undoped_seebeck_coefficient_by_axis_microvolt_per_K": {"a": {"300 K": -65, "600 K": -89, "900 K": -98}, "c": {"300 K": 33, "600 K": 63, "900 K": 75}}, "undoped_conductivity_over_relaxation_time_1e18_per_ohm_m_s": {"300 K": 17, "600 K": 22, "900 K": 29}, "undoped_conductivity_over_relaxation_time_by_axis_1e18_per_ohm_m_s": {"a": {"300 K": 21, "600 K": 27, "900 K": 36}, "c": {"300 K": 7.6, "600 K": 11, "900 K": 15}}, "undoped_carriers_of_each_sign_per_cm3": {"300 K": 9.1e+19, "600 K": 1.2e+20, "900 K": 1.7e+20}, "fermi_level_below_the_valence_band_top_eV": {"300 K": [0.19, 0.19, 0.23, 0.54], "600 K": [0.19, 0.2, 0.23, 0.53], "900 K": [0.2, 0.2, 0.24, 0.51]}, "conductivity_mass_in_electron_masses": {"300 K": [0.42, 0.42, 0.43, 0.51], "600 K": [0.44, 0.44, 0.45, 0.52], "900 K": [0.46, 0.46, 0.47, 0.54]}, "seebeck_mass_in_electron_masses": {"300 K": [0.56, 0.56, 0.61, 0.86], "600 K": [0.63, 0.63, 0.67, 0.88], "900 K": [0.71, 0.71, 0.74, 0.89]}, "highest_power_factor_over_relaxation_time_1e10_W_per_m_K2_s": {"300 K": 5.0, "600 K": 15, "900 K": 27}, "doping_at_that_power_factor_per_cm3": {"300 K": 5e+20, "600 K": 7e+20, "900 K": 1e+21}, "seebeck_coefficient_at_that_power_factor_microvolt_per_K": {"300 K": 40, "600 K": 60, "900 K": 71}, "overlap_of_these_bands_eV": 0.25}, "ground_state": {"method": "r²SCAN", "program": "dft", "energy_above_hull_meV_per_atom": 0, "magnetic_order": "none"}, "notes_on_the_results": {"notes": ["The undoped crystal's own electrons and holes change the coefficient by 10 μV/K or more up to 10²⁰ per cm³ at 300 K, up to 10²⁰ at 600 K and up to 10²⁰ at 900 K, and the second set's often at heavier doping and lower temperature too. Those values, of which some even have their sign reversed, hang on the overlap, and on giving electrons and holes the same relaxation time. r²SCAN can close a real gap. HSE06 gives these bands no gap.", "The bands have an overlap of 0.25 eV, against an overlap of 0.18 eV without spin–orbit coupling. A narrow gap or an overlap can change much with the method, and these results with it.", "Within 0.3 eV of their top, the valence bands have maxima at Γ (one valley) and at Γ (one valley, 0.12 eV lower).", "If the real crystal has a gap, even HSE06 may leave it too narrow or closed, since the structure was relaxed without one, which can move the bonds that set it.", "The undoped values hang on the overlap, and the coefficient above all on the assumption that electrons and holes have the same relaxation time.", "The highest power factor is sought among the dopings of 10¹⁷ to 10²¹ per cm³ that give the coefficient the carriers' own sign, and leave the Fermi level within 0.5 eV of the overlap. At 900 K it is still rising at one of those limits. At 300, 600 and 900 K its coefficient is under 100 μV/K in size, so the carriers' own conduction of heat would leave a poor thermoelectric.", "The remaining notes are on the crystal's structure and ground state.", "The ground state's bands, in r²SCAN, touch or overlap only slightly, and that functional can close a real gap."]}, "run_times": {"this_property": ["r²SCAN+SOC single point with band energies, 4 runs (5 atoms, 576 k-points): from 9 s (bands at 45 k-points) to 20 s (bands at 251 k-points) on 16 vCPUs (AMD EPYC), summing to 57 s.", "BoltzTraP2, band interpolation and Boltzmann transport (5 atoms, 6 bands, 459 irreducible k-points): 52 s on 4 vCPUs (AMD EPYC).", "BoltzTraP2, band interpolation and search for valleys (5 atoms, 6 bands, 459 irreducible k-points): 44 s on 4 vCPUs (AMD EPYC).", "Together these used 22 vCPU-minutes."]}}